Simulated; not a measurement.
{"formula": "CaTiO3", "space_group": "Pnma", "property": "point defect", "of": {"defect": "Er on Ca's site"}, "method": {"name": "r²SCAN supercell at one k-point, searched from several starting structures in PBEsol, corrected for its size, and set against HSE06's band edges, with the 4f electrons of Er held in the core, as many as Er³⁺ has", "program": "VASP 6.6.1, with our DFT code for the band edges and the permittivity, and pydefect 0.10.1 for the correction", "known_error": "This sort of defect wasn't checked systematically, but donors' levels deeper than 0.1 eV were 0.4 eV from measured ones on average, and anion vacancies' 0.6 eV; any level at which the 4f shell of Er gains or loses an electron is missing, and so is any charge that needs one; formation energies were 0.5 eV off for Schottky and Frenkel pairs, nearly all in halides, and a like calculation of neutral oxygen vacancies was 0.8 eV off."}, "notes": ["Charges from +1 to −1 were calculated, in a supercell of 80 atoms whose images lie 10.7 Å apart. There, at one mean-value k-point, away from Γ, VASP relaxed eight defect structures with PBEsol, and then, with r²SCAN, the best at each charge that the defect held. A relaxation stops, often at its first step in the second functional, once it is predicted to gain under 4 meV more in the first or 8 meV in the second, and that gain is counted. One that runs out of steps may have up to 50 meV left. The size correction (after Kumagai and Oba) uses a static permittivity taken as over 200. In our DFT code's perturbation theory with r²SCAN a polar vibration is imaginary, at 34i cm⁻¹, so the crystal has no static permittivity of its own, and that vibration is taken as real and very soft.", "Only the nearest neighbours are listed, so longer bonds may be left out. In such a compound of Ti, HSE06's gap may be too wide as well as too narrow, and the levels' depths err with it. The edges' error also passes into the formation energies of charged states, and of those with a shallow or localised carrier.", "The remaining notes are on the crystal's structure and ground state.", "The gap in r²SCAN is typically 20 to 30% too narrow, by our tests."], "caution": "Some of these results are doubtful; see the notes after them.", "values": {"host_band_gap_eV": 3.92, "stable_charges": [1, 0], "further_charges_may_be_stable": true, "transition_levels": [{"charges": "+1/0", "above_valence_band_eV": 3.92, "below_conduction_band_eV": 0.0, "kind": "shallow donor"}], "formation_energy_with_fermi_level_at_valence_band_top_eV": {"+1": -3.83, "0": 0.09}, "formation_energy_with_fermi_level_in_mid_gap_eV": -1.87, "growth_for_these_energies": {"favours_the_defect": "most", "chemical_potentials_from_elements_at_0_K_eV": {"Er": -3.95, "Ca": -2.95}, "in_equilibrium_with": ["solid Ca₃ErTi₄O₁₂ (structure by analogy)"]}}, "structure": {"cell": {"a": 5.451, "b": 7.624, "c": 5.362}, "sites": [["Ca", "4c", 0.042, 0.25, 0.4913], ["Ti", "4a", 0, 0, 0], ["O", "4c", 0.481, 0.25, 0.5768], ["O", "8d", 0.21, 0.5403, 0.7094]], "relaxed_in": "r²SCAN", "starting_structure": "a measured one from the Crystallography Open Database"}, "ground_state": {"method": "r²SCAN", "program": "our DFT code", "energy_above_hull_meV_per_atom": 0, "magnetic_order": "none"}, "notes_on_the_results": {"notes": ["By its imaginary polar vibration the perfect crystal would distort at 0 K, and these numbers are for the undistorted form.", "Aligned by the mean electrostatic potential, HSE06's valence-band top lies 0.67 eV below r²SCAN's, and its conduction-band bottom 0.44 eV above r²SCAN's, whose gap is 2.81 eV with the supercell's settings. Unless it is said below, a deep level stays put while those edges move, so its depth changes by that edge's shift.", "The level (+1/0) is shallow: no deeper state of its electron was found by a search that began in PBEsol, and a hydrogen-like model with a calculated band mass of 0.87 free-electron masses binds it by under 0.01 eV.", "At a charge of +1, it has 8 O at 2.27 to 2.59 Å, where Ca had 8 O at 2.34 to 2.67 Å.", "The 4f electrons of Er are held in the core, so any band edge, level or trapping that they would bring is left out. At a charge of −1 the extra electrons spread widely from each of the search's usual starting structures that settled in PBEsol, whose conduction band lies too low. So four distorted starting structures were relaxed again at a k-point where that band lies 0.23 eV higher. None gave a settled structure with those electrons localised in the gap. A DX centre isn't ruled out.", "O₂ is taken as no richer than at 1000 K and 1 bar, and all else is at 0 K. With the Fermi level less than 3.83 eV above the valence-band top its energy is below zero, so it would form until it had pushed the Fermi level back."]}, "run_times": {"this_property": ["Our DFT code, r²SCAN single point (20 atoms, 36 k-points): 8 s on 4 vCPUs (AMD EPYC).", "Our DFT code, HSE06 single point with band energies (20 atoms, 54 k-points, bands at 3 k-points): 67 s on 16 vCPUs (AMD EPYC).", "Our DFT code, r²SCAN single point with band energies (20 atoms, 96 k-points, bands at 4 k-points): 17 s on 4 vCPUs (AMD EPYC).", "Our DFT code, r²SCAN DFPT Γ-point phonons, permittivity and Born charges with their ground state (20 atoms, 72 k-points, further k-points of its own for the field's response): 75 s on 16 vCPUs (AMD EPYC).", "Our DFT code, r²SCAN DFPT Γ-point phonons with their ground state (20 atoms, 280 k-points): 2.1 min on 16 vCPUs (AMD EPYC).", "pydefect, finite-size charge corrections, 10 runs: 1 to 2 s each on 4 vCPUs, summing to 19 s.", "Its runs, timed or not, include those on the perfect crystal, and any on an element, but not those behind its hull of competing phases."]}}